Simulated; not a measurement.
{"formula": "Pt2SnTe3", "space_group": "P-3m1", "property": "orbital make-up of the electronic states", "method": {"name": "r²SCAN+rVV10, with Löwdin's projections of the states", "program": "our DFT code", "known_error": "In our tests on 61 crystals, our DFT code and VASP agreed within 0.05 eV on a centre and 1 point on a share nine times in ten, but another choice of orbitals often changes a share by 10 to 60% of itself, and typically moves a centre by 0.1 eV, or by 0.3 for an early metal's d and 0.7 for a metal's p."}, "notes": ["Our DFT code projects the states on free atoms' orbitals, made orthogonal by Löwdin's method, and our own script averages over energy, so counts and shares are approximate.", "A shell's centre is the mean energy of the middle 80% of its filled states, over all its element's atoms, and its marks are the means around their 10% and 90% points. Its count includes its share of the bonds, so a formally empty shell has one too.", "Energies are from the Fermi level, and states are counted down to −12 eV, or −17 for Sn 5s, Sn 5p, Te 5s and Te 5p. A shell may have gaps between its marks, so its centre is a mean and needn't be a level. Weight in a distant band can pull a mark far out, and the centre too.", "Densities of states are of both spins, and are converged to about 5%, except beside narrow peaks and in dips. Those at the Fermi level are averaged over about 0.1 eV, so beside a steep edge they take in its tail.", "The rest of the states lies in shells that aren't named, such as most elements' outer s, or in no orbital, as between the atoms. Most metals' empty p shells aren't projected on, so their neighbours' counts and shares take in part of that weight.", "These states are calculated without spin–orbit coupling, which would split Pt 5d, Sn 5p and Te 5p."], "values": {"filled_shells": {"Pt 5d": {"electrons_per_atom": 8.8, "centre_eV": -4.17, "lower_mark_eV": -6.0, "upper_mark_eV": -2.4}, "Sn 5s": {"electrons_per_atom": 1.8, "centre_eV": -7.09, "lower_mark_eV": -8.8, "upper_mark_eV": -2.0}, "Sn 5p": {"electrons_per_atom": 2.3, "centre_eV": -3.53, "lower_mark_eV": null, "upper_mark_eV": -0.4}, "Te 5s": {"electrons_per_atom": 1.8, "centre_eV": -12.15, "lower_mark_eV": -13.4, "upper_mark_eV": -6.6}, "Te 5p": {"electrons_per_atom": 4.1, "centre_eV": -4.03, "lower_mark_eV": -6.8, "upper_mark_eV": -1.4}}, "states_at_the_fermi_level_per_eV_per_atom": 0.4, "mean_states_per_eV_per_atom_in_ranges_from_the_fermi_level": {"−1.5 to 0 eV": 0.32, "−0.3 to 0 eV": 0.35, "0 to 0.3 eV": 0.52, "0 to 1.5 eV": 0.5}, "shares_at_the_fermi_level_percent": {"Te 5p": 36, "Sn 5p": 33, "Pt 5d": 20, "Te 5s": 4, "Sn 5s": 1, "the rest": 6}, "states_at_the_fermi_level_per_eV_per_atom_of_its_element": {"Pt 5d": 0.24, "Sn 5s": 0.034, "Sn 5p": 0.79, "Te 5s": 0.032, "Te 5p": 0.29}}, "structure": {"cell": {"a": 8.001, "c": 5.321}, "sites": [["Pt", "1a", 0, 0, 0], ["Pt", "3e", 0.5, 0, 0], ["Sn", "2d", "1/3", "2/3", 0.2872], ["Te", "6i", 0.171, 0.829, 0.7443]], "relaxed_in": "r²SCAN+rVV10", "starting_structure": "a calculated one from the Alexandria database"}, "ground_state": {"method": "r²SCAN+rVV10", "program": "our DFT code", "energy_above_hull_meV_per_atom": 77, "magnetic_order": "none"}, "notes_on_the_results": {"notes": ["Part of Sn 5p lies far down, among the s bands, which pull its lower mark down to −8.7 eV, so that isn't given as a value.", "Within 1.5 eV of the Fermi level the density of states, per eV and atom and averaged over about 0.1 eV, is highest (0.72) at −1.40 eV. Within 1.5 eV of the Fermi level it is lowest (0.10) at −0.65 eV."]}, "run_times": {"this_property": ["Our DFT code, r²SCAN+rVV10 single point with density of states (12 atoms, 175 k-points, 1,300-point k-mesh for the density of states): 20 s on 16 vCPUs (AMD EPYC)."]}}